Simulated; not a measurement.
{"fragment": "CH3CNCH3", "formula": "C3H6N", "face": "θ-CuAl₂(101)", "about": "Part of a network of reactions for the thermal atomic layer deposition of CuAl2 on itself. The slab was cut from the crystal at rev-vdW-DF2's lattice (a = 6.044, c = 4.870 Å), and is 6.3 Å thick, with its lowest 42% of atoms held and Al and Cu outermost. In rev-vdW-DF2 its surface energy is 20% above that of the lowest face that was tried, (001), at chemical potentials midway between those of the film's equilibria with its two neighbouring solids. In rev-vdW-DF2's tests of this slab with Cl, CO and an adatom, a finer k-mesh than the energies' moved an energy of adsorption by up to 0.03 eV (2.5%), a wider cell (where the site was the same) by 0.01 eV (1.1%), and more held layers by 0.11 eV (10.4%), where the percentages are of those energies' mean size. By rev-vdW-DF2's static energies this ending would take up more Al even at the film's Al-poor limit, so a lone fragment here binds to a face that would probably be partly covered. The film is taken to be this form of the crystal, though it may grow in another, or be amorphous.", "method": "Plane-wave PAW DFT. rev-vdW-DF2 made the structures and vibrations, from starts that learned potentials proposed, and r²SCAN+rVV10, optB88-vdW and RPBE are single points on those structures. optB88-vdW is close kin to rev-vdW-DF2, so their agreement shows little, and RPBE has no dispersion, so it binds large fragments too weakly. A star marks what is adsorbed. Each fragment is alone in its cell on a clean face, where a film that grows is crowded and rough. Energies are electronic, with no zero-point energy unless they say so. The slab is Al48Cu24, with its lowest 30 atoms held, in a cell of 1.41 nm² by 22.5 Å, with a dipole correction. Its k-mesh is 2×2 shifted for structures and 3×3 shifted for energies, which are extrapolated from a Gaussian smearing of 0.2 eV. Each energy had a search for lower electronic states. rev-vdW-DF2's also tested for a magnet, and the other methods have spin only where it found one. Free molecules and solids were relaxed in rev-vdW-DF2 too, in cells and meshes of their own, and each method has one cutoff for them and the slab. Atoms count as bonded within 1.22 times the sum of their covalent radii plus 0.1 Å, and hollows of different stacking aren't told apart. Wavenumbers are with the slab held still, so by the reduced mass the stretch of a bond to one of its atoms is too low, by up to about half where that atom is much the lighter.", "search": "The learned potential PET-MAD relaxed 112 starts, which were made by docking it at random sites. It then tried 64 changes to the lowest. Another learned potential relaxed 144 more starts. DFT relaxed 5 of the proposed structures.", "known_errors": ["Against 9 binding energies of H, O and small molecules on Ru, Rh and Ir, derived from measurements, the mean absolute error was 0.33 eV (29% of the mean size) in rev-vdW-DF2, 0.49 (43%) in r²SCAN+rVV10, 0.33 (29%) in optB88-vdW and 0.29 (25%) in RPBE. In rev-vdW-DF2, all of them were too strong. RPBE's error is mostly that of NH₃ and two alkanes, which it binds too weakly or not at all. In rev-vdW-DF2, 7 differences between them of over 0.2 eV (0.61 on average) were 25% off, and 100% had the right sign. So rev-vdW-DF2 missed our pass mark (0.2 eV and 25%, with differences under 50% off and 85% right in sign). Trends between faces are barely tested. No measured case had a halogen, a precursor or a large ligand, or was on Mo or a compound.", "A random 75 early fragments were searched again, about three times as hard and from another seed. In rev-vdW-DF2 that found a state over 0.1 eV lower (3% of a mean formation energy) in 6 of them, by at most 0.8 eV. The larger ones among them had had about 50 to 65 starts on PET-MAD, where later ones have 112."], "formation_energy_eV": {"reaction": "3 CH4(g) + NH3(g) → CH3CNCH3* + 4.5 H2(g)", "rev-vdW-DF2": 2.51, "r²SCAN+rVV10": 2.78, "optB88-vdW": 2.39, "RPBE": 3.75, "range": "1.36 eV, 48% of their mean size (0.39 eV without RPBE)", "signs": "agree"}, "in_rev-vdW-DF2": {"bonded": "C to 1 Al and 1 Cu; N to 1 Al", "bonds_to_the_slab_Å": {"C5–Al(s)": [2.06], "C5–Cu(s)": [2.26], "N6–Al(s)": [1.93]}, "own_bonds_Å": {"C1–C5": 1.5, "C5–N6": 1.35, "N6–C7": 1.47}, "bader_charge_e": -1.03, "bader_charges_e": {"C1": 0.0, "C5": -0.1, "N6": -1.36, "C7": 0.3}, "work_function_eV": {"clean": 4.6, "with_it": 3.97}, "d_band_centre_of_the_bonded_atoms_when_clean_eV": -3.3, "largest_move_of_a_slab_atom_Å": 0.39, "poses_and_their_eV_above_it_on_the_structures_mesh": [["C to 1 Al and 1 Cu; N to 1 Al", 0.0], ["C to 1 Al and 1 Cu; N to 1 Al", 0.03], ["C to 1 Cu; N to 1 Al", 0.08], ["C to 1 Al and 1 Cu; N to 1 Al", 0.25]], "structure_Å": "C1 0.00 0.00 2.46; H2 0.18 0.86 3.14; H3 0.98 -0.42 2.19; H4 -0.56 -0.75 3.04; C5 -0.74 0.48 1.24; N6 -2.00 0.92 1.38; C7 -2.69 0.87 2.68; H8 -2.14 1.45 3.44; H9 -2.78 -0.17 3.04; H10 -3.70 1.29 2.57; Al(s) 0.28 0.87 -0.50; Cu(s) -1.66 -0.90 -0.30; Al(s) -2.89 1.68 -0.15"}, "run_times": ["a search for a fragment's poses with the learned potential PET-MAD (82 atoms): 478 s on 16 vCPUs (Intel Xeon).", "relaxations with a learned potential, and not DFT (82 atoms): 18 s on one shared H100.", "rev-vdW-DF2 relaxation of a slab, 6 runs (72 to 82 atoms): 53 to 284 s each on 16 vCPUs (AMD EPYC, Intel Xeon).", "rev-vdW-DF2 single point on a slab, with a search for lower electronic states, 4 runs (72 to 82 atoms): 18 to 276 s each on 16 vCPUs (AMD EPYC, Intel Xeon).", "r²SCAN+rVV10 single point on a slab, with a search for lower electronic states, 2 runs (72 to 82 atoms): 144 to 152 s each on 16 vCPUs (AMD EPYC, Intel Xeon).", "optB88-vdW single point on a slab, with a search for lower electronic states, 2 runs (72 to 82 atoms): 28 to 72 s each on 16 vCPUs (AMD EPYC, Intel Xeon).", "RPBE single point on a slab, with a search for lower electronic states, 2 runs (72 to 82 atoms): 21 to 60 s each on 16 vCPUs (AMD EPYC, Intel Xeon).", "rev-vdW-DF2 force constants of an adsorbate by finite differences in the DFT code, 2 runs (82 atoms): 365 to 591 s each on 16 vCPUs (AMD EPYC)."]}